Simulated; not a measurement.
{"formula": "PuIr2Si2", "space_group": "P4/nmm", "property": "surface energy and work function", "of": {"face": "(0 0 1)", "terminations": ["Pu, with Ir at 1.15 Å beneath it as cut", "Si, with 2 Ir at 1.27 Å beneath it as cut"]}, "method": {"name": "r²SCAN on a slab", "program": "dft", "known_error": "In our r²SCAN tests on four faces of Fe and Ni, work functions were 0.25 to 1.0 eV too low, and Fe's mean surface energy matched measurement; other magnets' are untested."}, "notes": ["The slab was started in the crystal's magnetic order, and no other was tried at the face.", "Its f electrons can settle in other orbitals than the crystal's, which isn't checked directly. In our tests that moved a metal's surface energy by about 0.1 J/m², and made an oxide's far too high.", "The surface stress is rough: in our test on one face of a metal, it went from 0.8 to 1.9 N/m with the mesh and the thickness.", "The moments are sizes, for each element's outermost atoms, however deep those lie. Each is within a sphere whose radius is about 0.4 of its atom's shortest bond, so a change in that bond at the face changes the value by that alone.", "The cut breaks 23.4 Pu–Ir (3.25 to 3.26 Å), 23.4 Pu–Si (3.18 Å) and 5.8 Ir–Si (2.39 Å) bonds per nm², for the two new faces together.", "The slab's two sides differ, so its energy and stress are their means, and any pair of numbers is in the order of the terminations.", "The slab is bare and stoichiometric. A learned potential (PET-OMat) chose its cut and starting positions, from which r²SCAN relaxed it, with its middle held. A reconstruction may have been missed, and no other thickness was tried.", "The values leave out spin–orbit coupling.", "The remaining notes are on the crystal's structure and ground state.", "A real form can lie above another if it is made at high pressure or temperature. DFT can also misrank two forms, as r²SCAN puts rutile above anatase, and hcp Co above bcc.", "A partly filled 5f shell has several states in r²SCAN, and a calculation can end in one that is up to 0.1 eV per atom above the lowest, with another gap and another ranking of the magnetic orders. In our tests, r²SCAN's volumes for metals with moments on plutonium ran from 6% too small to 10% too large.", "The ground state's moments on plutonium are the spins alone, without the orbital moments that spin–orbit coupling brings. The real moments on plutonium, and their order, may be quite different, and in many such metals they vanish.", "DFT can miss strong correlation in the 5f bands of plutonium, so the real states at the Fermi level may be quite different.", "r²SCAN can give a metal moments that are too large, or that the real one lacks, and can choose the wrong order."], "caution": "The crystal's structure or ground state is in some doubt; see the notes after the results.", "structure": {"origin_choice": 2, "cell": {"a": 4.139, "c": 9.815}, "sites": [["Pu", "2c", 0.25, 0.25, 0.2558], ["Ir", "2a", 0.75, 0.25, 0], ["Ir", "2c", 0.25, 0.25, 0.627], ["Si", "2b", 0.75, 0.25, 0.5], ["Si", "2c", 0.25, 0.25, 0.8701]], "relaxed_in": "r²SCAN", "starting_structure": "a calculated one from the Materials Project", "slab": {"atoms": 40, "thickness_A": 19.6, "surface_cell": {"a": 4.14, "b": 8.27, "gamma": 90.0}}}, "values": {"mean_surface_energy_J_per_m2": 1.7, "work_function_eV": [2.37, 4.86], "mean_tensile_surface_stress_averaged_over_directions_N_per_m": 1.2, "outer_atoms_move_out_from_slab_middle_A": [{"Pu": -0.11}, {"Si": -0.16}], "moment_within_spheres_of_topmost_atoms_μB": [{"Pu": 5.03}, {"Pu": 4.73}], "their_moment_within_spheres_in_the_crystal_μB": [{"Pu": 4.75}, {"Pu": 4.75}]}, "ground_state": {"method": "r²SCAN", "program": "dft", "energy_above_hull_meV_per_atom": 34, "magnetic_order": "antiferromagnetic"}, "notes_on_the_results": {"notes": ["The remaining notes are on the crystal's structure and ground state.", "The crystal lies 34 meV per atom above another structure of this formula, one built by analogy with a form of UIr₂Si₂, in space group I4/mmm.", "In its magnetic order, a distortion strains the crystal by up to 0.3% and shifts atoms by up to 0.02 Å, which is averaged out in the structure that is given."]}, "run_times": {"this_property": ["The learned potential PET-OMat, first guess at the structure, which DFT may not use (20 atoms): 8 s on 4 vCPUs (Intel Xeon).", "The learned potential PET-OMat, screening and relaxations of candidate slabs, 4 runs: from 25 s (at most 96 atoms, 1 face) to 3.3 min (at most 96 atoms, 9 faces) on 16 vCPUs, summing to 7.1 min.", "r²SCAN relaxation in a fixed cell (40 atoms, 45 k-points, spin-polarised, cell with vacuum, 6 steps): 52 min on 16 vCPUs (Intel Xeon).", "r²SCAN relaxation in a fixed cell, 2 runs (spin-polarised, cell with vacuum): 2.5 min (40 atoms, 36 k-points, 6 steps) and 2.9 min (60 atoms, 20 k-points, 5 steps) on one H100 GPU.", "r²SCAN relaxation in a fixed cell (40 atoms, 36 k-points, spin-polarised, cell with vacuum, 5 steps): 2.0 h on 32 vCPUs (Intel Xeon).", "r²SCAN single point, 4 runs (spin-polarised, cell with vacuum): from 26 min (40 atoms, 98 k-points) to 85 min (40 atoms, 84 k-points) on 32 vCPUs (Intel Xeon), summing to 4.4 h.", "r²SCAN single point (20 atoms, 686 k-points, spin-polarised): 7.3 min on 16 vCPUs (Intel Xeon).", "r²SCAN single point, 2 runs (20 atoms, spin-polarised): 42 s (672 k-points) and 69 s (714 k-points) on one H100 GPU.", "r²SCAN single point, with its SCF unconverged, 2 runs (40 atoms, 84 k-points, spin-polarised, cell with vacuum): 25 to 61 min each on 16 vCPUs (Intel Xeon).", "r²SCAN relaxation in a fixed cell, with its SCF unconverged, 3 runs (spin-polarised, cell with vacuum): from 33 min (40 atoms, 36 k-points) to 3.8 h (60 atoms, 20 k-points) on 16 vCPUs (Intel Xeon), summing to 6.2 h.", "r²SCAN relaxation in a fixed cell, out of memory (60 atoms, 20 k-points, spin-polarised, cell with vacuum): 7 s on 32 vCPUs (Intel Xeon).", "Together these used 343 vCPU-hours and 7.3 min of an H100.", "These runs were for 5 cuts of its faces together."]}}